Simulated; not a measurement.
{"step": "CH3NCH2* → CH3NCH* + H*", "face": "Ti₅Si₃(0001)", "about": "Part of a network of reactions for the thermal atomic layer deposition of Ti5Si3 on itself. The slab was cut from the crystal at rev-vdW-DF2's lattice (a = 7.444, c = 5.105 Å), and is 7.7 Å thick, with its lowest 53% of atoms held and Si and Ti outermost. In rev-vdW-DF2 it had the lowest surface energy of 13 endings of 3 low-index faces that aren't polar, each in its smallest cell, at chemical potentials midway between those of the film's equilibria with its two neighbouring solids. It's a magnet in rev-vdW-DF2, with up to 0.3 μB on an atom, and the learned potentials that proposed its structures take no spin. In rev-vdW-DF2's tests of this slab with Cl, CO and an adatom, a finer k-mesh than the energies' moved an energy of adsorption by up to 0.005 eV (0.2%), and more held layers by 0.08 eV (3.8%), where the percentages are of those energies' mean size. The moments lie in the slab's held underside, and the calculated crystal has none. They vary by a few μB a cell with the method and the k-mesh, at little cost in energy. r²SCAN+rVV10 would make the clean slab a stronger magnet, and 10 meV an atom lower than without spin, but that state isn't used.", "method": "Plane-wave PAW DFT in our DFT code. rev-vdW-DF2 made the structures and vibrations, from starts that learned potentials proposed, and r²SCAN+rVV10, optB88-vdW and RPBE are single points on those structures. optB88-vdW is close kin to rev-vdW-DF2, so their agreement shows little, and RPBE has no dispersion, so it binds large fragments too weakly. A star marks what is adsorbed. Each fragment is alone in its cell on a clean face, where a film that grows is crowded and rough. Energies are electronic, with no zero-point energy unless they say so. The slab is Ti54Si36, with its lowest 48 atoms held, in a cell of 1.44 nm² by 25 Å, with a dipole correction. Its k-mesh is 2×2 shifted for structures and 3×3 shifted for energies, which are extrapolated from a Gaussian smearing of 0.2 eV. Each energy had a search for lower electronic states. rev-vdW-DF2's also tested for a magnet, and the other methods have spin only where it found one. Wavenumbers are with the slab held still, so by the reduced mass the stretch of a bond to one of its atoms is too low, by up to about half where that atom is much the lighter. Reactants and products are each at their lowest found, and apart, from runs that aren't among those timed here. Free molecules and solids were relaxed in rev-vdW-DF2 too, in cells and meshes of their own, and each method has one cutoff for them and the slab. Atoms count as bonded within 1.22 times the sum of their covalent radii plus 0.1 Å, and hollows of different stacking aren't told apart.", "search": "The learned potential PET-MAD began 18 scans and 40 guesses with the bonds half made, and refined the lowest, which it also tried at 24 other places. Another learned potential climbed from 32 copies of the lowest tops. DFT tried 2 of the lowest paths, and a lower one may exist. Moves between sites and conformers are taken to be faster than the step. One calculator jumped between all these structures, which is the likely cause of any warning on its trajectory's energy.", "known_errors": ["Against 15 barriers of small molecules on Ru, Rh, Ir and NiAl, derived from measurements (three are those of functionals that match molecular beams, one of them RPBE), the mean absolute error was 0.41 eV (46% of the mean size) in rev-vdW-DF2, 0.50 (55%) in r²SCAN+rVV10, 0.35 (39%) in optB88-vdW and 0.16 (18%) in RPBE. On average rev-vdW-DF2 put the 7 from the gas 0.56 eV (77%) too low, the 5 splittings on the surface 0.29 eV (31%) too low and the 3 recombinations 0.28 eV (22%) too high. In rev-vdW-DF2, 29 differences between them of over 0.2 eV (0.87 on average) were 58% off, and 86% had the right sign. So rev-vdW-DF2 missed our pass mark (0.2 eV and 25%, with differences under 50% off and 85% right in sign). RPBE met it. Trends between faces are barely tested. No measured case had a halogen, a precursor or a large ligand, or was on Mo or a silicide.", "A random 162 steps were searched again on PET-MAD alone, about three times as hard and from another seed. In rev-vdW-DF2 its top was over 0.1 eV lower (about 14% of a typical barrier) in 24, and that much higher in 11. Only 10 of the lower ones were converged saddles that lead to the products, and those were at most 0.5 eV lower.", "As a test of the program alone, VASP made r²SCAN+rVV10 single points on the same structures for 1099 steps of smaller fragments without spin. Its barriers differed from our DFT code's by a mean 0.004 eV (0.6% of their mean size), and by at most 0.03."], "outcome": "The top is a saddle that was converged on DFT's forces, with a negative curvature along its mode. DFT relaxations from its two sides gave the structures before and after it. Those could stop at 0.05 eV/Å, so either may be a shelf and no true minimum.", "top_above_the_reactants_eV": {"rev-vdW-DF2": 0.39, "r²SCAN+rVV10": 0.46, "optB88-vdW": 0.41, "RPBE": 0.47, "range": "0.08 eV, 18% of their mean size (0.07 eV without RPBE)"}, "top_above_the_free_molecule_eV": {"rev-vdW-DF2": -2.48, "r²SCAN+rVV10": -2.6, "optB88-vdW": -2.38, "RPBE": -1.13, "range": "1.47 eV, 68% of their mean size (0.22 eV without RPBE)", "signs": "agree"}, "reaction_energy_eV": {"rev-vdW-DF2": -1.55, "r²SCAN+rVV10": -1.63, "optB88-vdW": -1.52, "RPBE": -1.42, "range": "0.21 eV, 14% of their mean size (0.11 eV without RPBE)", "signs": "agree"}, "rates": {"about": "By transition-state theory, at kT/h over the highest in free energy of the top and the two sides, with no tunnelling, diffusion or count of equivalent paths. Where two fragments meet, a constant is per site, and is to be multiplied by both coverages. The adsorbate's atoms vibrate harmonically on a rigid slab, with imaginary modes and those under 50 cm⁻¹ raised to that, which understates the entropy of what is loosely bound.", "°C": [200, 300, 400], "forward": {"rev-vdW-DF2_zero_point_change_to_the_top_eV": -0.12, "rev-vdW-DF2_prefactor_over_the_top_at_300_°C_per_s": "7.5e+12", "log10_rate_constant_per_s": {"rev-vdW-DF2": [9.9, 10.5, 10.9], "r²SCAN+rVV10": [9.2, 9.9, 10.4], "optB88-vdW": [9.7, 10.3, 10.8], "RPBE": [9.1, 9.8, 10.3], "range": [0.8, 0.7, 0.6], "range_without_RPBE": [0.7, 0.6, 0.5]}}, "backward": {"rev-vdW-DF2_zero_point_change_to_the_top_eV": -0.04, "rev-vdW-DF2_prefactor_over_the_top_at_300_°C_per_s": "1.0e+13", "log10_rate_constant_per_s": {"rev-vdW-DF2": [-7.4, -3.8, -1.2], "r²SCAN+rVV10": [-8.8, -5.0, -2.3], "optB88-vdW": [-7.2, -3.6, -1.1], "RPBE": [-6.8, -3.3, -0.8], "range": [2.0, 1.7, 1.5], "range_without_RPBE": [1.6, 1.4, 1.2]}}, "from_the_gas": {"about": "Of an ideal gas that is trapped at every collision, and then either leaves or takes this step, on 15 sites a nm².", "collisions_per_site_and_s_at_10_Pa": [12000.0, 11000.0, 10000.0], "log10_chance_per_collision": {"rev-vdW-DF2": [0.0, 0.0, 0.0], "r²SCAN+rVV10": [0.0, 0.0, 0.0], "optB88-vdW": [0.0, 0.0, 0.0], "RPBE": [0.0, 0.0, 0.0], "range": [0.0, 0.0, 0.0], "range_without_RPBE": [0.0, 0.0, 0.0]}}}, "in_rev-vdW-DF2": {"apart": {"CH3NCH2*": "C to 1 Si and 1 Ti; H to 1 Ti; N to 3 Ti; C to 1 Ti", "CH3NCH*": "C to 1 Si and 2 Ti; N to 3 Ti; C to 1 Ti", "H*": "H to 3 Ti"}, "along_the_path": {"before": {"eV_against_the_top_on_the_structures_mesh": -0.4, "parting_C1–H2_Å": 1.16, "bonded": "C to 1 Si and 1 Ti; H to 1 Ti; N to 3 Ti; C to 1 Ti"}, "top": {"eV_against_the_top_on_the_structures_mesh": 0.0, "parting_C1–H2_Å": 1.68, "bonded": "C to 1 Si and 2 Ti; H to 1 Ti; N to 3 Ti; C to 1 Ti"}, "after": {"eV_against_the_top_on_the_structures_mesh": -0.47, "parting_C1–H2_Å": 2.84, "bonded": "C to 1 Si and 2 Ti; H to 1 Si and 1 Ti; N to 3 Ti; C to 1 Ti"}}, "at_the_top": {"bonds_to_the_slab_Å": {"C1–Si(s)": [1.99], "C1–Ti(s)": [2.15, 2.45], "H2–Ti(s)": [1.78], "N4–Ti(s)": [2.14, 2.16, 2.28], "C5–Ti(s)": [2.62]}, "own_bonds_Å": {"C1–H3": 1.1, "C1–N4": 1.41, "N4–C5": 1.47, "C5–H6": 1.1, "C5–H7": 1.1, "C5–H8": 1.12}, "bader_charge_e": -1.51, "bader_charges_e": {"C1": -0.38, "H2": -0.26, "H3": 0.06, "N4": -1.28, "C5": 0.28, "H6": 0.05, "H7": 0.04, "H8": -0.03}, "work_function_eV": {"clean": 4.54, "with_it": 4.11}, "d_band_centre_of_the_bonded_atoms_when_clean_eV": 0.95, "moment_of_the_cell_μB": {"clean": 2.07, "with_it": 0.98}, "largest_move_of_a_slab_atom_Å": 0.29, "wavenumbers_cm-1": "784i 154 191 255 284 329 364 422 592 674 904 943 1069 1106 1134 1221 1362 1401 1485 1512 2761 2944 2999 3006", "structure_Å": "C1 0.00 0.00 1.36; H2 0.84 -1.43 1.61; H3 -0.38 0.00 2.39; N4 1.03 0.92 1.09; C5 1.81 1.36 2.26; H6 2.17 0.48 2.82; H7 1.21 2.03 2.90; H8 2.71 1.95 1.95; Ti(s) 1.23 -1.03 -0.08; Ti(s) -0.42 1.86 -0.18; Si(s) -1.31 -0.56 -0.04; Ti(s) 2.56 1.68 -0.24"}}, "notes": ["No barrier was sought between the gas and its adsorbed state."], "doubts": ["Some of these results are doubtful; see the notes after them."], "notes_on_the_results": {"doubts": ["CH3NCH2* has no spin in r²SCAN+rVV10, which would make the slab a stronger magnet. Its energy includes rev-vdW-DF2's change with spin less the clean slab's, of -0.02 eV.", "CH3NCH2* had the program's warning on its electronic state: unconfirmed state.", "CH3NCH* has no spin in r²SCAN+rVV10, which would make the slab a stronger magnet. Its energy includes rev-vdW-DF2's change with spin less the clean slab's, of -0.01 eV.", "CH3NCH* had the program's warning on its electronic state: unconfirmed state.", "H* has no spin in r²SCAN+rVV10, which would make the slab a stronger magnet. Its energy includes rev-vdW-DF2's change with spin less the clean slab's, of -0.03 eV.", "H* had the program's warning on its electronic state: changed order, unconfirmed state.", "The top has no spin in r²SCAN+rVV10, which would make the slab a stronger magnet. Its energy includes rev-vdW-DF2's change with spin less the clean slab's, of -0.02 eV.", "The top had the program's warning on its electronic state: unconfirmed state."]}, "run_times": ["a search for a fragment's poses with the learned potential PET-MAD (98 atoms): 542 s on 16 vCPUs (AMD EPYC).", "a search for a step's saddles with the learned potential PET-MAD (98 atoms): 1,282 s on 16 vCPUs (Intel Xeon).", "rev-vdW-DF2 search for a saddle and its ends in our DFT code, with the learned potential PET-MAD choosing the steps (98 atoms): 2,390 s on 16 vCPUs (AMD EPYC).", "rev-vdW-DF2 relaxation of a slab in our DFT code (90 atoms): 360 s on 16 vCPUs (AMD EPYC).", "rev-vdW-DF2 single point on a slab in our DFT code, with a search for lower electronic states, 5 runs (90 to 98 atoms): 38 to 9,352 s each on 16 vCPUs (AMD EPYC, Intel Xeon).", "r²SCAN+rVV10 single point on a slab in our DFT code, with a search for lower electronic states, 2 runs (90 to 98 atoms): 178 to 334 s each on 16 vCPUs (AMD EPYC, Intel Xeon).", "optB88-vdW single point on a slab in our DFT code, with a search for lower electronic states, 2 runs (90 to 98 atoms): 889 to 1,911 s each on 16 vCPUs (AMD EPYC).", "RPBE single point on a slab in our DFT code, with a search for lower electronic states, 2 runs (90 to 98 atoms): 1,175 to 1,682 s each on 16 vCPUs (AMD EPYC, Intel Xeon).", "searches for saddles and their ends with a learned potential, and not DFT (98 atoms): 23 s on one shared H100.", "rev-vdW-DF2 force constants of an adsorbate by finite differences in our DFT code, 2 runs (98 atoms): 921 to 1,767 s each on 16 vCPUs (AMD EPYC, Intel Xeon)."]}